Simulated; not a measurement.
{"formula": "Cu3Al", "space_group": "Fm-3m", "property": "dilute substitutional solute", "of": {"solute": "V"}, "method": {"name": "r²SCAN supercell, relaxed in a fixed cell and corrected for its strain", "program": "dft", "known_error": "In pure non-magnetic metals, plain r²SCAN missed 22 measured heats of solution by 0.13 eV on average and up to 0.5, 32 changes of volume by 0.6 Å³ and up to 3.8, with transition metals' the worst, and 18 bindings with a vacancy by 0.07 eV and up to 0.2, and all three heats at saturation were 0.3 to 0.7 eV too high; no compound was checked."}, "notes": ["One atom of V took the place of one of Cu or Al in a supercell of 64 atoms that repeats every 10.0 Å, and the atoms were relaxed in the fixed cell. Each of three unlike sites was calculated.", "No site between the atoms was calculated. Each relaxation kept its starting symmetry, so a lower form with less would have been missed. Zero-point motion and the entropy of vibrations are left out.", "An element's sites are numbered in the order in which the structure lists them.", "The remaining notes are on the crystal's structure and ground state.", "A real form can lie above another if it is made at high pressure or temperature. DFT can also misrank two forms, as r²SCAN puts rutile above anatase, and hcp Co above bcc."], "values": {"replaces": "Cu", "site": ["Cu", "4a", 0, 0, 0], "heat_of_solution_from_its_element_eV": 0.49, "chemical_potential_of_the_replaced_atom_for_that_heat_from_its_element_eV": -0.06, "heat_of_solution_at_saturation_eV": 0.66, "change_of_volume_Å3_per_solute_atom": 4.4, "solute_moment_μB": 1.7}, "structure": {"cell": {"a": 5.782}, "sites": [["Cu", "4a", 0, 0, 0], ["Cu", "8c", 0.25, 0.25, 0.25], ["Al", "4b", 0.5, 0.5, 0.5]], "relaxed_in": "r²SCAN", "starting_structure": "a calculated one from the Materials Project"}, "ground_state": {"method": "r²SCAN", "program": "dft", "energy_above_hull_meV_per_atom": 17, "magnetic_order": "none"}, "notes_on_the_results": {"notes": ["Its heat of solution on Cu1 is 0.49 eV, counted from bcc V (space group Im-3m). That is for the growth of the host that favours the solute most, with a chemical potential, counted from the element at 0 K, of −0.06 eV for Cu, in equilibrium with solid Cu₉Al₄ from the Materials Project. It would be 0.80 eV on Cu2 and 0.98 eV on Al, in the growth that favours each. At saturation the heat on Cu1 is 0.66 eV, with chemical potentials, counted from the elements at 0 K, of −0.17 eV for V and −0.06 eV for Cu, in equilibrium with solid V₃Al from our own calculations. That heat depends on how stable solid V₃Al really is, for which only a predicted structure was used. The higher that is, the less dissolves.", "Relaxing moves the nearest atoms: 8 Cu by 0.04 Å outwards on average; 6 Al by 0.01 Å inwards on average. By the cell's stress and the host's bulk modulus, each atom of V would swell the crystal by 4.4 Å³, or 36% of a mean atom's volume. The V has a moment of 1.70 μB. A real solute's may fluctuate or be screened, which this calculation can't show, and its size and heat depend on it. The cell has a net moment of 1.99 μB, along the solute's.", "The remaining notes are on the crystal's structure and ground state.", "The crystal lies 17 meV per atom above another structure of this formula, one from the Materials Project in space group Pmmn."]}, "run_times": {"this_property": ["Choice of a supercell: 2 s on 16 vCPUs (Intel Xeon).", "r²SCAN single point, 3 runs (4 atoms, 3,456 k-points): 6 to 9 s each on 4 vCPUs (Intel Xeon), summing to 22 s.", "r²SCAN single point, 6 runs (64 atoms, spin-polarised): from 34 s (3×3×3 k-mesh) to 3.6 min (6×6×6 k-mesh) on 16 vCPUs (AMD EPYC), summing to 10 min.", "r²SCAN relaxation in a fixed cell, 9 runs (64 atoms, 3×3×3 k-mesh): from 19 s (4 steps) to 91 s (spin-polarised, 4 steps) on 16 vCPUs (AMD EPYC), summing to 5.8 min.", "Together these used 4.3 vCPU-hours.", "Its runs, timed or not, include those on the perfect crystal, but not any shared ones behind its elements' energies and its competing phases."]}}